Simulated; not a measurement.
{"formula": "LiTiNiAl", "space_group": "F-43m", "property": "band gap", "method": {"name": "HSE06, without phonons or spin–orbit coupling, but for the values that name the coupling", "program": "dft", "known_error": "In our tests on eight compounds of Cr, Fe, Co or Ni without moments, HSE06's gap was always wider than the measured one, by 0.5 to 2.3 eV, about as much as it lay above plain r²SCAN's."}, "notes": ["HSE06's band edges were sought on its k-mesh, at points where the ground state's bands lie at or near their edges, and where its own levels pointed to a narrower gap. So a place that symmetry doesn't fix is usually taken from those bands, and is only rough.", "Coordinates of k are in the reciprocal axes of the conventional cell."], "values": {"band_gap_eV": 1.1, "gap_type": "indirect", "valence_top_at": "near k = (0.39, 0.39, 0)", "conduction_bottom_at": "X", "least_direct_gap_eV": 1.53, "least_direct_gap_at": "near k = (0.37, 0.37, 0)", "band_gap_with_spin_orbit_eV": 1.09}, "structure": {"cell": {"a": 5.897}, "sites": [["Li", "4a", 0, 0, 0], ["Ti", "4c", 0.25, 0.25, 0.25], ["Ni", "4b", 0.5, 0.5, 0.5], ["Al", "4d", 0.75, 0.75, 0.75]], "relaxed_in": "r²SCAN", "starting_structure": "a calculated one from the Open Quantum Materials Database"}, "ground_state": {"method": "r²SCAN", "program": "dft", "energy_above_hull_meV_per_atom": 0, "band_gap_eV": 0.89, "magnetic_order": "none"}, "notes_on_the_results": {"notes": ["The gap with spin–orbit coupling is HSE06's, less the 0.01 eV that the coupling takes from the gap in r²SCAN on this structure."]}, "run_times": {"this_property": ["HSE06 single point with band energies (4 atoms, 7×7×7 k-mesh, bands at 7 k-points): 11 s on 16 vCPUs (AMD EPYC).", "r²SCAN+SOC single point with band energies (4 atoms, 7×7×7 k-mesh, with a search for the band edges over many further k-points): 8 s on 4 vCPUs (AMD EPYC).", "Together these used 3.5 vCPU-minutes.", "Of these, the runs added for a study of the band edges with spin–orbit coupling (methods run: r²SCAN+SOC) used 32 vCPU-seconds.", "A calculation may also rest on runs that weren't added for it."]}}